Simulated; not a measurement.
{"film": "Mo", "face": "Mo(110)", "precursor": "MoF6", "co_reactants": ["chd"], "abbreviations": {"chd": "1,3-cyclohexadiene, C6H8", "C6H6": "benzene, C6H6"}, "about": "A calculated cycle of thermal atomic layer deposition (ALD), in growth on one face of the film itself, so it says nothing of nucleation on another material. Its values are calculated, and use a measurement only where they say so. The precursor and the process may never have been tried, and volatility wasn't calculated. * marks an adsorbed species, (g) a gas and (s) a solid. Formulas show which atoms are joined, and no multiple bonds.", "caveat": "In rev-vdW-DF2's tests of this slab with Cl, CO and an adatom, a finer k-mesh than the energies' moved an energy of adsorption by up to 0.03 eV (1.5%), a wider cell (where the site was the same) by 0.02 eV (0.8%), and more held layers by 0.02 eV (0.9%), where the percentages are of those energies' mean size. ", "series": ["Thermal ALD on Mo(110) with chd, in which the metal's precursor changes", "Thermal ALD on Mo(110) from MoF6, in which the co-reactant changes", "Thermal ALD from MoF6 and chd, in which the film or its face changes"], "conditions": "MoF6 at 10 Pa for 2 s, then chd at 100 Pa for 10 s, each followed by 5 s in vacuum.", "method": {"slab": "The slab was cut from the crystal at rev-vdW-DF2's lattice (a = 3.149 Å), and is 6.7 Å thick, with its lowest 50% of atoms held.", "dft": "Plane-wave PAW DFT in our DFT code. Each adsorbed fragment and each step was calculated alone on a slab about 11 to 14 Å wide. Learned potentials proposed poses and paths, and rev-vdW-DF2 gave the structures and the adsorbates' harmonic vibrations. r²SCAN+rVV10, optB88-vdW and RPBE are single points on those. optB88-vdW is close kin to rev-vdW-DF2, so their agreement shows little. RPBE has no dispersion, and can leave a molecule unbound on those structures, which acts as a false barrier to its landing, so its kinetics means little for bulky precursors.", "network": "The steps were listed by rule: the loss of each ligand, the scissions of small fragments, chosen transfers of H and of ligands, and the ways to volatile products. A step outside that list may be faster. A metal complex or silane that any of our cycles doses is taken only in the pose in which it lands, even where a step makes it on the face. Some have a form that is lower by 0.2 to about 2 eV, so such a step can be far too slow. A larger ligand breaks down only by the one or two routes that a rough search with the learned potential PET-MAD found easiest, and takes H in one order. That choice matters: for one Ru precursor, adding other cycles' carbon fragments cut the growth 7 to 600 times, and the precursor's own deposition thousands of times.", "rates": "Harmonic transition-state theory, on the adsorbates' own modes less a saddle's lowest, with those under 50 cm⁻¹ raised to that, and ideal gases with their full entropy. There's no tunnelling, and equivalent paths count once. Diffusion and a molecule's landing in its adsorbed state are assumed to have no barrier. An atom joins or leaves a solid, with no barrier, as a bare adatom. On a flat face a lone one usually lies well above the solid, so the last ligand may leave more easily at a real step or island. A metal atom can also do so with one of the face's O, as at a kink, and in a further run with one halogen. Either can give etching, which may or may not be real. Where DFT's layers of a compound film's own elements, or of Al or Zn, gather into islands, atoms also pass straight between those and the solids, which can speed etching as well as growth, though a step's values are a lone adatom's. Other atoms first have to leave theirs.", "simulation": "Our own mean-field rate equations, with 15 sites a nm² and nothing fitted to measurements, ran from the clean face for up to 100 cycles. Residues can go on building up for thousands, so even a growth that isn't marked as still changing may later fall, or stop. By-products never return, one with a metal, Si or B but no C or H leaves no faster than its vapour pressure in that functional allows (where it isn't also a reactant, and the calculated solids and 100 Pa of O2 can make it up; RPBE's is often many powers of ten above the others', and can give false etching), and the face keeps its structure. In a cycle, residues stay on top and block the face, and a solid that their chemical potentials favour is only noted. The precursor was also run by itself, on the steps that all its cycles on this face share, and once more with its metal's carbides, nitrides, oxides and phosphides free to grow and one atomic layer of the film within reach. Any carbon of its own can also become graphite, with no barrier, in a third such run, and in no other. In those three its own O, and its N except on a nitride, are crowded as its other fragments are. No other solid has a surface of its own, so the model can miss the growth of an oxide that ends a real window. The cycles ended sooner only where they repeated exactly, or were very slow to integrate. Any others are marked as still changing if their deposit varied by over 5% plus 0.005 atoms a nm² in the last 30, unless they swing. A swing's mean can depend on the time steps. Bare foreign adatoms that are under 1e-20 a site name no solid, unless the face also holds islands of them, or bare carbon chains.", "crowding": "A fragment's binding weakens as in DFT's layers of it, or of one with the same two or more atoms other than H, and steeply beyond the densest, which a small cell can make too sharp for a large ligand. Any other, and NH3, is raised by the layer's spreading pressure times its van der Waals footprint, and if it's volatile by at most its binding. Any attraction in DFT's layers is left out, unless single atoms gather into islands. A gas with a calculated vapour pressure counts as volatile above 1e-4 Pa, a sharp switch that can itself start or stop the growth. Only this cycle's own layers lend their curves, so another cycle on this face may crowd the same fragment differently. A molecule that may lie on top of the layer takes almost no room, so one that evaporates slowly can pile up past a layer. A metal complex's saddle is raised as its reactants are, and any other by the mean of its two sides. There are no hydrogen bonds between unlike species, so NH3 and H2O are hindered too much. In 5678 of our rev-vdW-DF2 calculations of a fragment or a saddle in a layer of another, made after this rule was chosen, the mean rise was 0.52 eV, and 0.80 eV by this rule, whose mean error was 0.50 eV (77% of the rises' mean size). 40% of those layers were of O, CO, Cl or F, and 75% on pure metals. A full layer can jam, since a step's products need their whole size in it, which can give a false lack of growth. Growth can be very sensitive to those sizes: making one residue 7% smaller cut one cycle's a hundredfold, and giving fragments that differ only in H their own sizes, in place of one, moved some onsets by over 200 K, in several functionals alike. The model also assumes that H crowds only H, that bare metal atoms crowd only each other, that a co-reactant's own O, N, halogen, Si, B, Al or Zn species crowd only each other (but for O beside a halide or oxide precursor), and that all the rest crowd each other. In DFT's layers those groups do crowd each other. The assumption stands in for a real layer's defects and for reactions on top of it, so the groups' amounts can add up to more than a real face holds. One further run has a single group. Where a layer was calculated in two cells, and its lone fragment binds more strongly in the wider one than in the narrower, that gain is left out, as is any smaller repulsion."}, "checks_against_measurements": ["This model missed our pass mark against published processes (70% of each outcome right, and temperatures within 50 K, better than guessing their median and 75% in order). So did an earlier version, whose cases guided its changes. It ran at its own doses, on flat faces, and is fitted to no case, but wasn't built blind to any. Growth counted, self-limited or not, at any temperature that the paper tried, unless one foreign solid stayed favoured. The figures are rev-vdW-DF2's. Its new cases are too few for a pass. Of 6 processes that grew the metal, it grew it in 3, but all of those are just old cases with one more dose. In 6 that grew an oxide or a nitride, it grew no metal, but nothing else either. For 7 precursors, its temperatures of decomposition were a mean 219 K from the published ones (42% of the absolute temperature; +162 K with its sign), or 120 K (23%; +40 K) if their carbon can become graphite, against 85 K for guessing their median. Many of the published ones are only upper bounds, and one is disputed. On the old cases, which are no test of the changes, it grew the metal in 19 of the 24 that did (RPBE in 4, and rev-vdW-DF2 in 2 if every adsorbate crowds every other), and wrongly in 3 of the 11 that didn't. It was off by 78 K (16%; +58 K) in 18 lowest reported temperatures of growth, against 47 K for guessing, and by 267 K (50%; +255 K) in 8 of decomposition, or 126 K (24%; +37 K) with graphite, against 86 K. Temperatures outside 50 to 650 °C count as those ends, and without graphite 9 of the 15 precursors didn't decompose below 650 °C. Most of the processes that grew the metal burn the ligands of Ru, Rh or Ir, and none confirms the model's growth from a chloride, or of a silicide or an aluminide.", "Against the tabulated enthalpies of 26 whole reactions of 12 precursors (halides, carbonyls and RuO₄), for each molecule of precursor, the mean absolute error was 1.57 eV (47% of the mean size) in rev-vdW-DF2, 1.59 (47%) in r²SCAN+rVV10, 1.94 (57%) in optB88-vdW and 1.76 (52%) in RPBE. Every one was too far uphill in every method, so the methods' spread doesn't show this error. VASP repeated three of them in all but RPBE, and was a further 0.05 to 0.36 eV uphill (2% to 13% of the error). In rev-vdW-DF2, 93 differences between them of over 0.3 eV (5.1 on average) were 15% off, and 95% had the right sign. So rev-vdW-DF2 missed our pass mark (0.5 eV and 15%). For 3 that burn two precursors' ligands, the mean absolute error was 5.53 eV (8.9% of the mean size) in rev-vdW-DF2, 4.46 (7.1%) in r²SCAN+rVV10, 5.67 (9.1%) in optB88-vdW and 4.88 (7.8%) in RPBE. So rev-vdW-DF2 missed our pass mark (the same).", "Against 15 barriers of small molecules on Ru, Rh, Ir and NiAl, derived from measurements (three are those of functionals that match molecular beams, one of them RPBE), the mean absolute error was 0.41 eV (46% of the mean size) in rev-vdW-DF2, 0.50 (55%) in r²SCAN+rVV10, 0.35 (39%) in optB88-vdW and 0.16 (18%) in RPBE. On average rev-vdW-DF2 put the 7 from the gas 0.56 eV (77%) too low, the 5 splittings on the surface 0.29 eV (31%) too low and the 3 recombinations 0.28 eV (22%) too high. In rev-vdW-DF2, 29 differences between them of over 0.2 eV (0.87 on average) were 58% off, and 86% had the right sign. So rev-vdW-DF2 missed our pass mark (0.2 eV and 25%, with differences under 50% off and 85% right in sign). RPBE met it. Trends between faces are barely tested. No measured case had a halogen, a precursor or a large ligand, or was on Mo or a silicide.", "Against 9 binding energies of H, O and small molecules on Ru, Rh and Ir, derived from measurements, the mean absolute error was 0.33 eV (29% of the mean size) in rev-vdW-DF2, 0.49 (43%) in r²SCAN+rVV10, 0.33 (29%) in optB88-vdW and 0.29 (25%) in RPBE. In rev-vdW-DF2, all of them were too strong. RPBE's error is mostly that of NH₃ and two alkanes, which it binds too weakly or not at all. In rev-vdW-DF2, 7 differences between them of over 0.2 eV (0.61 on average) were 25% off, and 100% had the right sign. So rev-vdW-DF2 missed our pass mark (0.2 eV and 25%, with differences under 50% off and 85% right in sign). Trends between faces are barely tested. No measured case had a halogen, a precursor or a large ligand, or was on Mo or a compound."], "this_network": {"fragments": 52, "steps": {"with a saddle": 60, "with an estimated top": 2, "dropped, since a fragment of theirs falls apart by itself": 1, "left out for want of a value": 1}, "layers": 7, "left_out": ["MoF6* + H* → MoF5* + HF*"]}, "how_steps_are_given": "Each functional's list is the reaction energy and the barrier (electronic, in eV), and log10 of the rate constant per second at 200, 300 and 400 °C. All are for the bare face, and count from reactants that lie apart, so crowding changes them. A rate is the constant times each reactant's coverage, and a landing's is for one site at its dose's pressure. The bonds and the prefactor are rev-vdW-DF2's, and the prefactor goes with the electronic barrier at 300 °C. The lists of fastest steps rank only scissions, chosen transfers and desorption, and not additions or most other reverse steps, which may be faster.", "cycle": {"simulation": "rev-vdW-DF2's at 400 °C", "outcome": "no growth of Mo, with solid MoF3 favoured", "route": "A closed route for one unit of film, which doesn't run at any useful rate. It's pieced together from the commonest steps in any of that simulation's cycles, with a preference for taking up a co-reactant and for ordinary by-products.", "net": {"reaction": "MoF6(g) + 3 chd(g) → Mo(s) + 3 C6H6(g) + 6 HF(g)", "electronic energy, and free energy at 200, 300 and 400 °C with each gas at 1 bar, in eV": {"rev-vdW-DF2": [0.87, -2.54, -3.2, -3.87], "r²SCAN+rVV10": [1.15, -2.26, -2.92, -3.59], "optB88-vdW": [1.2, -2.21, -2.87, -3.54], "RPBE": [0.35, -3.06, -3.72, -4.39]}, "agreement": "The functionals agree on the sign at 300 °C, where they differ by up to 0.85 eV, or 27% of its mean size.", "by_other_methods": {"about": "Enthalpy at 298 K, partly from measurement. The gases and the solid's free atoms are in each method, in Gaussians, with rev-vdW-DF2's vibrations. The atoms condense by their elements' measured enthalpies of sublimation (CRC Handbook, 2000), and a compound forms from its elements in rev-vdW-DF2. It has no spin–orbit coupling, whose lowering of a heavy atom would put deposition further downhill. No rate or simulation uses it. Against the tabulated enthalpies of 12 reductions of gaseous halides and oxides by H₂, the mean absolute error was 0.46 eV (20% of the mean size) in ωB97M-V, 0.55 (23%) in ωB97M(2) and 0.35 (15%) in CCSD(T). So ωB97M-V missed our pass mark (0.5 eV and 15%). On the 26 reactions by which the slabs' methods were checked, the mean absolute error was 0.72 eV (21% of the mean size) in ωB97M-V, 0.85 (25%) in ωB97M(2) and 0.32 (9.4%) in CCSD(T). On the 3 that burn ligands, the mean absolute error was 1.68 eV (2.7% of the mean size) in ωB97M-V, 1.68 (2.7%) in ωB97M(2) and 0.32 (2.1%) in CCSD(T) (on the 1 that gave a value). No scored case had Rh or Ir.", "enthalpy_at_25_°C_eV": {"CCSD(T)": -1.73, "ωB97M-V": -1.32, "ωB97M(2)": -0.98}}}, "doses": [{"dose": "MoF6", "sum": "MoF6(g) → Mo(s) + 6 F*", "steps": [{"step": "MoF6(g) → MoF6*", "rev-vdW-DF2": [-2.59, 0.0, 3.7, 3.7, 3.7], "r²SCAN+rVV10": [-3.37, 0.0, 3.7, 3.7, 3.7], "optB88-vdW": [-2.81, 0.0, 3.7, 3.7, 3.7], "RPBE": [-1.46, 0.0, 3.7, 3.7, 3.7]}, {"step": "MoF6* → MoF5* + F*", "rev-vdW-DF2": [-1.88, 6.2, 7.4, 8.3], "r²SCAN+rVV10": [-1.93, 0.56, 7.2, 8.2, 9.0], "optB88-vdW": [-1.82, 0.61, 6.7, 7.8, 8.6], "RPBE": [-1.62, 0.3, 10.0, 10.5, 10.9], "bonds_at_the_saddle": "Mo–F 3.35 Å", "log10_prefactor": 13.1}, {"step": "MoF5* → MoF4* + F*, with no saddle by assumption", "note": "Many starts of MoF5* fell apart as they relaxed on the learned potential PET-MAD, so the simulation lets it split and rejoin with no saddle, beside any path that has one. DFT didn't test that.", "reaction_energy_eV": {"rev-vdW-DF2": -0.63, "r²SCAN+rVV10": -0.6, "optB88-vdW": -0.64, "RPBE": -0.44}}, {"step": "MoF4* → MoF3* + F*", "rev-vdW-DF2": [-0.1, 0.51, 7.5, 8.5, 9.1], "r²SCAN+rVV10": [-0.07, 0.53, 7.3, 8.3, 9.0], "optB88-vdW": [-0.1, 0.49, 7.7, 8.6, 9.3], "RPBE": [-0.23, 0.56, 7.0, 8.0, 8.7], "bonds_at_the_saddle": "Mo–F 2.97 Å", "log10_prefactor": 12.9}, {"step": "MoF3* → MoF2* + F*", "rev-vdW-DF2": [-0.44, 0.35, 9.0, 9.7, 10.1], "r²SCAN+rVV10": [-0.51, 0.34, 9.2, 9.8, 10.2], "optB88-vdW": [-0.47, 0.33, 9.2, 9.8, 10.3], "RPBE": [-0.25, 0.53, 7.1, 8.1, 8.8], "bonds_at_the_saddle": "Mo–F 2.26 Å", "log10_prefactor": 12.8}, {"step": "MoF2* → MoF* + F*", "rev-vdW-DF2": [0.3, 0.93, 4.0, 5.7, 6.9], "r²SCAN+rVV10": [0.25, 0.94, 3.9, 5.6, 6.8], "optB88-vdW": [0.3, 0.93, 4.0, 5.7, 7.0], "RPBE": [0.15, 0.79, 5.5, 6.9, 8.0], "bonds_at_the_saddle": "Mo–F 2.29 Å", "log10_prefactor": 13.9}, {"step": "MoF* → Mo* + F*", "rev-vdW-DF2": [0.16, 0.58, 6.5, 7.6, 8.3], "r²SCAN+rVV10": [0.12, 0.62, 6.1, 7.2, 8.0], "optB88-vdW": [0.13, 0.55, 6.8, 7.8, 8.5], "RPBE": [0.41, 0.72, 5.0, 6.3, 7.3], "bonds_at_the_saddle": "Mo–F 2.80 Å", "log10_prefactor": 12.7}, {"step": "Mo* → Mo(s)", "reaction_energy_eV": {"rev-vdW-DF2": -1.12, "r²SCAN+rVV10": -1.18, "optB88-vdW": -1.03, "RPBE": -0.99}}]}, {"dose": "chd", "sum": "3 chd(g) + 6 F* → 3 C6H6(g) + 6 HF(g)", "steps": [{"step": "chd(g) → chd*", "times": "3", "rev-vdW-DF2": [-2.67, 0.0, 5.0, 4.9, 4.9], "r²SCAN+rVV10": [-3.04, 0.0, 5.0, 4.9, 4.9], "optB88-vdW": [-2.45, 0.0, 5.0, 4.9, 4.9], "RPBE": [-1.0, 0.0, 5.0, 4.9, 4.9]}, {"step": "chd* → cyclo[CH2CHCHCHCHCH]* + H*", "times": "3", "rev-vdW-DF2": [-0.6, 0.24, 11.7, 12.0, 12.2], "r²SCAN+rVV10": [-0.64, 0.27, 11.3, 11.7, 11.9], "optB88-vdW": [-0.58, 0.27, 11.3, 11.7, 11.9], "RPBE": [-0.53, 0.29, 11.2, 11.5, 11.8], "bonds_at_the_saddle": "C–H 1.52 Å", "log10_prefactor": 14.1}, {"step": "cyclo[CH2CHCHCHCHCH]* → C6H6* + H*", "times": "3", "rev-vdW-DF2": [-0.84, 0.1, 12.9, 13.0, 13.0], "r²SCAN+rVV10": [-0.87, 0.12, 12.7, 12.8, 12.9], "optB88-vdW": [-0.87, 0.12, 12.7, 12.8, 12.9], "RPBE": [-0.83, 0.11, 12.8, 12.9, 12.9], "bonds_at_the_saddle": "C–H 1.43 Å", "log10_prefactor": 13.8}, {"step": "C6H6* → C6H6(g)", "times": "3", "rev-vdW-DF2": [2.52, 2.52, -10.3, -5.6, -2.4], "r²SCAN+rVV10": [2.8, 2.8, -13.3, -8.1, -4.5], "optB88-vdW": [2.33, 2.33, -8.3, -4.0, -1.0], "RPBE": [0.94, 0.94, 6.4, 8.2, 9.4], "log10_prefactor": 16.5}, {"step": "F* + H* → HF*", "times": "6", "rev-vdW-DF2": [1.68, 1.78, -4.8, -1.6, 0.7], "r²SCAN+rVV10": [1.88, 1.99, -7.1, -3.4, -0.9], "optB88-vdW": [1.73, 1.84, -5.5, -2.2, 0.2], "RPBE": [1.46, 1.62, -3.2, -0.2, 1.9], "bonds_at_the_saddle": "F–H 1.16 Å", "log10_prefactor": 14.1}, {"step": "HF* → HF(g)", "times": "6", "rev-vdW-DF2": [0.32, 0.32, 10.9, 11.4, 11.7], "r²SCAN+rVV10": [0.41, 0.41, 9.9, 10.6, 11.0], "optB88-vdW": [0.32, 0.32, 10.8, 11.3, 11.6], "RPBE": [0.05, 0.05, 13.0, 13.1, 13.1], "log10_prefactor": 14.2}]}]}, "competing_reactions": {"fastest_steps_of_each_reactant_and_ligand": {"MoF6*": [{"step": "MoF6* → MoF5* + F*", "values": "as above"}, {"step": "MoF6* → MoF6(g)", "rev-vdW-DF2": [2.59, 2.59, -11.7, -7.1, -3.8], "r²SCAN+rVV10": [3.37, 3.37, -20.0, -13.9, -9.7], "optB88-vdW": [2.81, 2.81, -14.0, -8.9, -5.4], "RPBE": [1.46, 1.46, 0.3, 2.9, 4.6], "log10_prefactor": 15.7}], "chd*": [{"step": "chd* → cyclo[CH2CHCHCHCHCH]* + H*", "values": "as above"}, {"step": "chd* → chd(g)", "rev-vdW-DF2": [2.67, 2.67, -10.8, -5.8, -2.3], "r²SCAN+rVV10": [3.04, 3.04, -14.8, -9.1, -5.1], "optB88-vdW": [2.45, 2.45, -8.4, -3.8, -0.6], "RPBE": [1.0, 1.0, 7.0, 8.9, 10.2], "log10_prefactor": 17.7}]}, "the_precursor_alone": {"about": "One dose and purge of the precursor on the clean face at 400 °C, in rev-vdW-DF2's simulation.", "gases_given_off_less_taken_up_per_nm2": {"MoF6(g)": -2.5, "MoF5(g)": 0.13, "MoF4(g)": 0.0062}, "left_on_each_nm2": {"F*": 14}, "one_of_its_routes": "MoF6(g) → Mo(s) + 6 F*", "steps": [{"step": "MoF6(g) → MoF6*", "values": "as above"}, {"step": "MoF6* → MoF5* + F*", "values": "as above"}, {"step": "MoF5* → MoF4* + F*, with no saddle by assumption", "values": "as above"}, {"step": "MoF4* → MoF3* + F*", "values": "as above"}, {"step": "MoF3* → MoF2* + F*", "values": "as above"}, {"step": "MoF2* → MoF* + F*", "values": "as above"}, {"step": "MoF* → Mo* + F*", "values": "as above"}, {"step": "Mo* → Mo(s)", "values": "as above"}]}, "by_thermodynamics": {"about": "Each reactant's most favourable overall reaction by itself or with the film, whatever its rate, among the calculated solids and this network's gases, by rev-vdW-DF2's free energy at 300 °C.", "MoF6": "none", "chd": {"reaction": "12 Mo(s) + chd(g) → 6 Mo2C(s) + 4 H2(g)", "electronic energy, and free energy at 200, 300 and 400 °C with each gas at 1 bar, in eV": {"rev-vdW-DF2": [-3.73, -6.25, -6.57, -6.91], "r²SCAN+rVV10": [-3.1, -5.63, -5.95, -6.29], "optB88-vdW": [-3.42, -5.94, -6.26, -6.61], "RPBE": [-1.94, -4.47, -4.79, -5.13]}, "agreement": "The functionals agree on the sign at 300 °C, where they differ by up to 1.78 eV, or 30% of its mean size."}}, "decomposition_in_the_gas": {"method": "Single points in Gaussian bases in our DFT code, on PBE0-D3(BJ) structures, for the single steps that a search with the learned potential OrbMol-v2 found likeliest. Saddles have transition-state theory's rates, and bonds that break without one a ceiling, from rejoining at every collision. The rates are for 10 Pa of the vapour in 100 Pa of N2, and are forward ones alone, so less is lost where the products rejoin. Surfaces, chains and routes of several steps aren't counted, and can be far faster. Against 5 measured rates of silanes' and aluminium alkyls' eliminations at high pressure, the rates were off by a mean factor of 18.1 in ωB97M-V, 19.8 in PBE0-D3(BJ) and 86.0 in r²SCAN-D4. As free-energy barriers, in ωB97M-V, 8 differences between them of over 0.2 eV (0.68 on average) were 29% off, and 100% had the right sign. So ωB97M-V missed our pass mark (tenfold, with differences under 50% off and 85% right in sign). No transition metal's rate was checked, nor the slowing at low pressure. These rates aren't in the simulation.", "MoF6": {"fastest_at_400_°C": "MoF6 → MoF5 + F", "log10 of a ceiling on the calculated channels' forward rate per second at 200, 300 and 400 °C": {"ωB97M-V": [-19.4, -12.8, -8.2], "PBE0-D3(BJ)": [-20.0, -13.2, -8.6], "r²SCAN-D4": [-26.0, -18.2, -12.8], "ωB97M(2)": [-21.4, -14.5, -9.6], "CCSD(T)": [-19.9, -13.2, -8.6]}}, "chd": {"fastest_at_400_°C": "chd → cyclo[CH2CHCHCHCHCH] + H", "doubts": ["A molecule with a ring or a multiple bond often falls apart fastest by a shift of hydrogen, a retro-ene step or its ring's opening, which the total lacks."], "log10 of a ceiling on the calculated channels' forward rate per second at 200, 300 and 400 °C": {"ωB97M-V": [-17.9, -11.9, -7.6], "PBE0-D3(BJ)": [-15.8, -10.2, -6.2], "r²SCAN-D4": [-14.8, -9.3, -5.4], "ωB97M(2)": [-18.4, -12.3, -7.9], "CCSD(T)": [-18.5, -12.3, -8.0]}}}}, "simulated_growth": {"about": "Simulated every 25 °C. Growth is the metal's atoms a nm² in the last cycle, and counts from 0.15. It's unlimited, as in chemical vapour deposition, if it's over 30 or if a dose of the precursor by itself still deposits over a quarter as much after 200 to 1,900 s of it, on the shared steps, which lack any traps or routes that this cycle's add. That deposit may then still be changing, by tenfold or more. What one reactant deposits otherwise is named at about that share, and etching is a net loss of the metal. Such rates assume an endless supply of gas. Self-limited growth needn't be saturated, since the cycle may clear the residues that stop a reactant by itself. A window is where growth is self-limited, the metal's share of the deposit is within 9 at.% of the film's, the precursor doesn't go on depositing with its residues, and no foreign solid is named. One is named only if it's favoured at the end of every dose (in unlimited growth, of the precursor's), among the elements and the incomplete set of compounds, nearly all binary, that were calculated. The face also has to hold over one atom a nm² of each of its foreign elements, even if only in whole ligands, so a solid may be favoured within a window too. Of several, the one that gains most for each of its atoms is named, though another may be more stable. All four functionals put every checked deposition from a halide, a carbonyl or RuO4 too far uphill, by about half of its enthalpy's mean size, so a lack of growth, or etching, may be false even where they agree.", "rev-vdW-DF2": {"outcomes": {"50 to 150 °C": "no growth of Mo", "175 to 400 °C": "no growth of Mo, with solid MoF3 favoured", "425 to 650 °C": "no growth of Mo"}, "°C": [100, 150, 200, 250, 300, 350, 400], "Mo in a cycle": [0, 0, 0, 0, 0, 0, 0], "Mo from the precursor alone": [0, 0, 0, 0, 0, 0, 0], "at_400_°C_where_the_cycles_give_no_growth": {"left_on_each_nm2": {"F*": 14}}}, "r²SCAN+rVV10": {"outcomes": {"50 to 400 °C": "no growth of Mo, with solid MoF3 favoured", "425 to 650 °C": "no growth of Mo"}, "°C": [100, 150, 200, 250, 300, 350, 400], "Mo in a cycle": [0, 0, 0, 0, 0, 0, 0], "Mo from the precursor alone": [0, 0, 0, 0, 0, 0, 0], "at_400_°C_where_the_cycles_give_no_growth": {"left_on_each_nm2": {"F*": 18}}}, "optB88-vdW": {"outcomes": {"50 to 400 °C": "no growth of Mo, with solid MoF3 favoured", "425 to 650 °C": "no growth of Mo"}, "°C": [100, 150, 200, 250, 300, 350, 400], "Mo in a cycle": [0, 0, 0, 0, 0, 0, 0], "Mo from the precursor alone": [0, 0, 0, 0, 0, 0, 0], "at_400_°C_where_the_cycles_give_no_growth": {"left_on_each_nm2": {"F*": 14}}}, "RPBE": {"outcomes": {"50 to 400 °C": "no growth of Mo, with solid MoF3 favoured", "425 °C": "no growth of Mo", "450 °C": "no growth of Mo, with solid C favoured", "475 to 650 °C": "etching, with solid Mo2C favoured"}, "°C": [100, 150, 200, 250, 300, 350, 400], "Mo in a cycle": [0, 0, 0, 0, 0, 0, 0], "Mo from the precursor alone": [0, 0, 0, 0, 0, 0, 0], "at_400_°C_where_the_cycles_give_no_growth": {"left_on_each_nm2": {"F*": 14}}}, "rev-vdW-DF2, if every adsorbate crowds every other": {"50 to 125 °C": "no growth of Mo", "150 to 400 °C": "no growth of Mo, with solid MoF3 favoured", "425 to 650 °C": "no growth of Mo"}, "rev-vdW-DF2, if a metal atom can join or leave the film with one halogen, as at a kink": {"50 to 150 °C": "no growth of Mo", "175 to 400 °C": "no growth of Mo, with solid MoF3 favoured", "425 to 575 °C": "no growth of Mo", "600 to 650 °C": "no growth of Mo, with solid C favoured"}}, "one_simulated_cycle": {"about": "Cycle 100 of rev-vdW-DF2's simulation at 400 °C, on each nm². Only the largest amounts are given.", "doses": [{"dose": "MoF6", "gases_given_off_less_taken_up": {}, "left_after_its_purge": {"F*": 14}}, {"dose": "chd", "gases_given_off_less_taken_up": {}, "left_after_its_purge": {"F*": 14}}]}, "simulated_window_up_to_400_°C": {"rev-vdW-DF2": "none", "r²SCAN+rVV10": "none", "optB88-vdW": "none", "RPBE": "none", "agreement": "No functional has one.", "rev-vdW-DF2, if every adsorbate crowds every other": "none", "rev-vdW-DF2, if the steps whose tops weren't found have no barrier": "none", "rev-vdW-DF2, if a metal atom can join or leave the film with one halogen, as at a kink": "none"}}